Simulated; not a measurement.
{"formula": "La8RhGe5", "space_group": "I-4", "property": "Bader charges", "method": {"name": "r²SCAN, with Bader's analysis of the density", "program": "our DFT code", "known_error": "In our tests on over 100 crystals, our DFT code's and VASP's mean charges of an element differed by 0.01 e in the median, and by about 0.3 e at most, in perchlorates, where our DFT code's match a calculation with all the electrons."}, "notes": ["A Bader charge is not an oxidation state: in a salt it's usually smaller, and in an alloy it also counts how the atoms share the space.", "Our own script averages the atoms' charges, and gives any maximum of the density on a bond between two like atoms of a non-metal or metalloid to those atoms.", "Electrons between the atoms, as in an electride, count as an atom's unless the density has a maximum there."], "caution": "The crystal's structure or ground state is in some doubt; see the notes after the results.", "structure": {"cell": {"a": 9.267, "c": 9.494}, "sites": [["La", "8g", 0.0624, 0.3002, 0.9437], ["La", "8g", 0.0668, 0.1838, 0.3161], ["Rh", "2a", 0, 0, 0], ["Ge", "2c", 0, 0.5, 0.25], ["Ge", "8g", 0.1205, 0.251, 0.6257]], "relaxed_in": "r²SCAN", "starting_structure": "a calculated one from the Alexandria database"}, "values": {"mean_charges_e": {"La": 1.38, "Rh": -1.78, "Ge": -1.85}, "mean_basin_volumes_Å3": {"La": 24.8, "Rh": 32.5, "Ge": 35.3}}, "ground_state": {"method": "r²SCAN", "program": "our DFT code", "energy_above_hull_meV_per_atom": 37, "magnetic_order": "ferromagnetic", "kind_of_order_is_decided_in_this_method": false}, "notes_on_the_results": {"notes": ["The remaining notes are on the crystal's structure and ground state.", "The magnetic order is undecided, since no order with opposed spins was tried. DFT often gives a metal weak moments that the real one lacks, so this one's may not be real."]}, "run_times": {"this_property": ["Our DFT code, r²SCAN single point with Bader charges (14 atoms, 6×6×6 k-mesh, spin-polarised): 84 s on 16 vCPUs (AMD EPYC)."]}}